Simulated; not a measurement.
{"step": "SiH3N(CH3)2* → SiH2N(CH3)2* + H*", "covered_by": "Si*, 16 in the cell, or 13.7 a nm²", "face": "CoSi(100)", "about": "Part of a network of reactions for the thermal atomic layer deposition of CoSi on itself. The slab was cut from the crystal at rev-vdW-DF2's lattice (a = 4.419 Å), and is 7.5 Å thick, with its lowest 50% of atoms held and Co and Si outermost. In rev-vdW-DF2 it had the lowest surface energy, by only 1 to 3%, of 29 endings of 6 low-index faces that aren't polar, each in its smallest cell, at chemical potentials midway between those of the film's equilibria with its two neighbouring solids. In rev-vdW-DF2's tests of this slab with Cl, CO and an adatom, a finer k-mesh than the energies' moved an energy of adsorption by up to 0.008 eV (0.5%), a wider cell (where the site was the same) by 0.005 eV (0.3%), and more held layers by 0.01 eV (0.7%), where the percentages are of those energies' mean size. The clean slab has no moment in rev-vdW-DF2, but r²SCAN+rVV10 has a magnetic state that is 20 meV an atom lower, which isn't used.", "method": "Plane-wave PAW DFT in our DFT code. rev-vdW-DF2 made the structures and vibrations, from starts that learned potentials proposed, and r²SCAN+rVV10, optB88-vdW and RPBE are single points on those structures. optB88-vdW is close kin to rev-vdW-DF2, so their agreement shows little. RPBE has no dispersion, so it binds large fragments too weakly, to the slab and to each other. A star marks what is adsorbed. Energies are electronic, with no zero-point energy unless they say so. PET-MAD ran with D3 dispersion. The slab is Co48Si48, with its lowest 48 atoms held, in a cell of 1.17 nm² by 27.5 Å, with a dipole correction. Its k-mesh is 2×2 shifted for structures and 3×3 for energies, which are extrapolated from a Gaussian smearing of 0.2 eV. Each energy had a search for lower electronic states. rev-vdW-DF2's also tested for a magnet, and the other methods have spin only where it found one. In a bond or a structure the slab's atoms are marked (s) and the layer's (l), and z is from the slab's highest atom under the layer alone. Atoms count as bonded within 1.22 times the sum of their covalent radii plus 0.1 Å, and hollows of different stacking aren't told apart. Wavenumbers are with the slab held still, so by the reduced mass the stretch of a bond to one of its atoms is too low, by up to about half where that atom is much the lighter. The layer is held still too, so the stretch of a heavy atom's bond to one of its light atoms can be several times too low. The layer serves as the surface. Its atoms stay near their places in the lowest arrangement found in which all touch the slab, and none of the slab's moves by over about 1.8 Å. Each energy is taken against that layer alone. Whatever the equation names is added to the whole layer. Whether such a layer would form, or last at a process's temperature, isn't tested here. Each reactant and product is at its lowest found, in a cell of its own with the whole layer. But SiH3N(CH3)2* was sought by landing the free molecule, so a lower form may lie behind a barrier. A path may pass through such a form, and the values still count from the given one.", "the_layer_alone_in_rev-vdW-DF2": {"copies_by_their_bonds": {"Si to 1 Co and 1 Si": 6, "Si to 2 Co and 1 Si": 3, "Si to 1 Co": 2, "Si to 2 Co and 2 Si": 2, "Si to 1 Si": 2, "Si to 2 Co and 3 Si": 1}, "contacts_of_bonding_length_between_copies": {"Si–Si": 22}}, "search": "The learned potential PET-MAD began 18 scans and 40 guesses with the bonds half made, and refined the lowest. DFT tried 2 of its lowest paths, and a lower one may exist. Moves between sites are taken to be faster than the step.", "known_errors": ["Against 15 barriers of small molecules on Ru, Rh, Ir and NiAl, derived from measurements (three are those of functionals that match molecular beams, one of them RPBE), the mean absolute error was 0.41 eV (46% of the mean size) in rev-vdW-DF2, 0.50 (55%) in r²SCAN+rVV10, 0.35 (39%) in optB88-vdW and 0.16 (18%) in RPBE. On average rev-vdW-DF2 put the 7 from the gas 0.56 eV (77%) too low, the 5 splittings on the surface 0.29 eV (31%) too low and the 3 recombinations 0.28 eV (22%) too high. In rev-vdW-DF2, 29 differences between them of over 0.2 eV (0.87 on average) were 58% off, and 86% had the right sign. So rev-vdW-DF2 missed our pass mark (0.2 eV and 25%, with differences under 50% off and 85% right in sign). RPBE met it. Trends between faces are barely tested. No measured case had a halogen, a precursor or a large ligand, or was on Mo or a silicide.", "That check is of clean faces. Among spectators only two values were checked, water's binding among O on Ru and CO's barrier to burning among O on Rh (with 0.44 of a layer, against the measured 0.5), and the mean absolute error was 0.18 eV (20% of the mean size) in rev-vdW-DF2, 0.33 (37%) in r²SCAN+rVV10, 0.18 (21%) in optB88-vdW and 0.27 (30%) in RPBE. These are too few for a pass.", "A lower arrangement may exist. A fragment that is no step's reactant has seldom had such a start.", "Of 161 random states and tops on covered faces, a search twice as long from another seed found one lower by over 0.1 eV for 29 (18%), by 1.12 eV at most, and only a higher one for 25. It found one for 1 of the 2 that had none.", "In 14 random cases with no spin in the narrower cells, VASP's r²SCAN+rVV10 gave the saddles' heights over their two ends within 0.008 eV of this program's on average (1.0% of their mean size), and 0.04 eV at worst."], "outcome": "The top is a saddle that was converged on DFT's forces, with a negative curvature along its mode. DFT relaxations from its two sides gave the structures before and after it. Those could stop at 0.05 eV/Å, so either may be a shelf and no true minimum.", "top_above_the_reactants_eV": {"covered": {"rev-vdW-DF2": 0.79, "r²SCAN+rVV10": 0.78, "optB88-vdW": 0.89, "RPBE": 0.83, "range": "0.11 eV, 13% of their mean size (0.11 eV without RPBE)"}, "clean": {"rev-vdW-DF2": 0.07, "r²SCAN+rVV10": 0.09, "optB88-vdW": 0.09, "RPBE": 0.08}}, "top_above_the_free_molecule_eV": {"covered": {"rev-vdW-DF2": -0.18, "r²SCAN+rVV10": -0.29, "optB88-vdW": -0.11, "RPBE": 0.79, "range": "1.08 eV, 315% of their mean size (0.18 eV without RPBE)", "signs": "differ, but only by RPBE's"}, "clean": {"rev-vdW-DF2": -1.98, "r²SCAN+rVV10": -2.25, "optB88-vdW": -1.88, "RPBE": -0.73}}, "rise_of_the_top_from_the_clean_face_eV": {"rev-vdW-DF2": 1.79, "r²SCAN+rVV10": 1.96, "optB88-vdW": 1.77, "RPBE": 1.52, "range": "0.44 eV, 25% of their mean size (0.19 eV without RPBE)", "signs": "agree"}, "rates": {"about": "By transition-state theory, at kT/h over the highest in free energy of the top and the two sides, with no tunnelling, diffusion or count of equivalent paths. Where two fragments meet, a constant is per site, and is to be multiplied by both coverages. The adsorbate's atoms vibrate harmonically on a rigid slab, with imaginary modes and those under 50 cm⁻¹ raised to that, which understates the entropy of what is loosely bound. They leave out the layer's own vibrations and the entropy of its arrangements. The products apart have no energy here, so no rise to them is counted.", "°C": [200, 300, 400], "forward": {"rev-vdW-DF2_zero_point_change_to_the_top_eV": -0.12, "rev-vdW-DF2_prefactor_over_the_top_at_300_°C_per_s": "1.2e+12", "log10_rate_constant_per_s": {"rev-vdW-DF2": [4.9, 6.2, 7.1], "r²SCAN+rVV10": [5.0, 6.3, 7.2], "optB88-vdW": [3.8, 5.3, 6.3], "RPBE": [4.4, 5.8, 6.8], "range": [1.2, 1.0, 0.9], "range_without_RPBE": [1.2, 1.0, 0.9]}}, "from_the_gas": {"about": "Of an ideal gas that is trapped at every collision, and then either leaves or takes this step, on 15 sites a nm².", "collisions_per_site_and_s_at_10_Pa": [9300.0, 8500.0, 7800.0], "log10_chance_per_collision": {"rev-vdW-DF2": [-3.6, -3.9, -4.0], "r²SCAN+rVV10": [-2.4, -2.9, -3.2], "optB88-vdW": [-4.4, -4.5, -4.6], "RPBE": [-14.0, -12.5, -11.4], "range": [11.6, 9.6, 8.2], "range_without_RPBE": [2.0, 1.6, 1.4]}}}, "in_rev-vdW-DF2": {"apart": {"SiH3N(CH3)2*": "N to 1 Si", "H*": "H to 1 Si"}, "along_the_path": {"before": {"eV_against_the_top_on_the_structures_mesh": -0.7, "parting_Si10–H11_Å": 1.48, "bonded": "N to 1 Si"}, "top": {"eV_against_the_top_on_the_structures_mesh": 0.0, "parting_Si10–H11_Å": 1.8, "bonded": "N to 1 Si; Si to 2 Si; H to 1 Si"}, "after": {"eV_against_the_top_on_the_structures_mesh": -1.09, "parting_Si10–H11_Å": 3.38, "bonded": "N to 1 Si; Si to 1 Si; H to 1 Si"}}, "at_the_top": {"bonds_to_the_slab_Å": {"N5–Si(l)": [1.95], "Si10–Si(l)": [2.6, 2.74], "H11–Si(l)": [1.69]}, "own_bonds_Å": {"C1–N5": 1.48, "N5–C6": 1.49, "N5–Si10": 1.95, "Si10–H11": 1.8, "Si10–H12": 1.51, "Si10–H13": 1.5}, "bader_charge_e": -0.61, "bader_charges_e": {"C1": 0.29, "N5": -1.48, "C6": 0.28, "Si10": 1.93}, "work_function_eV": {"the_layer_alone": 4.54, "with_it": 3.72}, "wavenumbers_cm-1": "74i 86 110 129 193 204 229 263 285 308 332 393 454 492 606 733 791 862 877 1008 1075 1103 1137 1150 1200 1381 1407 1419 1431 1440 1448 2044 2084 2922 2926 2991 2997 3008 3022", "structure_Å": "C1 0.00 0.00 5.09; H2 -0.08 1.00 4.65; H3 -1.00 -0.45 5.16; H4 0.43 0.08 6.10; N5 0.87 -0.85 4.24; C6 0.97 -2.20 4.85; H7 1.38 -2.12 5.87; H8 -0.02 -2.68 4.89; H9 1.64 -2.84 4.26; Si10 2.61 -0.10 3.80; H11 3.79 0.53 2.60; H12 2.13 1.33 3.94; H13 3.41 -0.44 5.03; Si(l) 0.42 -0.87 2.34; Si(l) 2.59 -1.88 1.92; Si(l) 4.25 0.84 1.00"}}, "notes": ["SiH3N(CH3)2* is bound differently on the clean face (N to 1 Si; Si to 1 Co and 1 Si; H to 1 Co), so the two faces' values are of unlike states.", "SiH3N(CH3)2* is taken as it lands from the gas, with no full bond from its Si to the slab. A form with one may be much lower, and may be the one in which it lands on another face."], "doubts": ["Some of these results are doubtful; see the notes after them."], "notes_on_the_results": {"doubts": ["In rev-vdW-DF2 2 of 5 starts of SiH3N(CH3)2* on the clean face didn't stay as they were. The lowest of those became SiH2N(CH3)2* + H*, 0.10 eV below the given state, which may be short-lived.", "On PET-MAD 37 of 112 starts of SiH3N(CH3)2* on the clean face broke up, so it may split as it lands. Its state is only the lowest that stayed whole."]}, "run_times": ["a search for a fragment's layers with the learned potential PET-MAD (120 atoms): 4,148 s on 16 vCPUs (AMD EPYC).", "anneals by molecular dynamics, and relaxations with a learned potential, and not DFT (112 atoms): 157 s on one shared H100.", "relaxations with a learned potential, and not DFT (112 atoms): 2 s on one shared H100.", "rev-vdW-DF2 relaxation of a slab in our DFT code, 5 runs (112 atoms): 84 to 104 s each on 16 vCPUs (AMD EPYC, Intel Xeon).", "rev-vdW-DF2 single point on a slab in our DFT code, with a search for lower electronic states, 4 runs (112 to 125 atoms): 28 to 774 s each on 16 vCPUs (AMD EPYC, Intel Xeon).", "a search for a fragment's poses with the learned potential PET-MAD (125 atoms): 1,240 s on 16 vCPUs (Intel Xeon).", "a search for a step's saddles with the learned potential PET-MAD (125 atoms): 3,884 s on 16 vCPUs (Intel Xeon).", "rev-vdW-DF2 search for a saddle and its ends in our DFT code, with the learned potential PET-MAD choosing the steps (125 atoms): 1,059 s on 16 vCPUs (AMD EPYC).", "r²SCAN+rVV10 single point on a slab in our DFT code, with a search for lower electronic states, 2 runs (112 to 125 atoms): 191 to 271 s each on 16 vCPUs (AMD EPYC, Intel Xeon).", "optB88-vdW single point on a slab in our DFT code, with a search for lower electronic states, 2 runs (112 to 125 atoms): 52 to 56 s each on 16 vCPUs (AMD EPYC).", "RPBE single point on a slab in our DFT code, with a search for lower electronic states, 2 runs (112 to 125 atoms): 82 to 97 s each on 16 vCPUs (AMD EPYC, Intel Xeon).", "rev-vdW-DF2 force constants of an adsorbate by finite differences in our DFT code, 3 runs (125 atoms): 783 to 1,222 s each on 16 vCPUs (Intel Xeon)."]}